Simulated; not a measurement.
{"material": "amorphous As₂₀Se₈₀", "family": "infrared chalcogenide glasses", "design": {"base": "Se", "second": "As", "second_percent": 20, "third": null, "third_percent": 0, "fourth": null, "fourth_percent": 0}, "nominal_atomic_percent": {"As": 20.0, "Se": 80.0}, "method": "One cell of this glass, which learned potentials quenched from the melt and DFT then relaxed. One cell's values scatter about the glass's. The melts were cooled under a load, which was chosen to bring six trial glasses near their measured densities. So fast a quench leaves more disorder than a real glass has, and the composition may really crystallise or unmix. VASP then calculated the cells in r²SCAN+rVV10 at one k-point, without spin. A cell counts as relaxed if no force is over 0.15 eV/Å. A learned potential proposes how the ions follow a strain or a field, and directions in which it slides are pinned. That can leave one cell's modulus a fifth too high. The moduli are Voigt's averages, an upper bound. Neighbours are counted within 0.4 Å of the sum of their covalent radii but not across four-membered rings, and their means are over the atoms. The mean bond length averages each kind of bond's median. The formation energy is from the elements' crystals and molecules, whose runs had their own cutoff and k-meshes, with no correction. The electrons' responses are plain r²SCAN's. The spectrum is of independent electrons on a finer mesh, with the empty bands raised by HSE06's shift. Tauc's line is fitted where α is 100,000 to 400,000 per cm. The index is at 1550 nm, from that spectrum alone. The index leaves out the defects' absorption, below the Tauc gap or under 0.25 eV in r²SCAN. A nearly gapless cell's index can be a fifth from the others'.", "check_against_measurements": {"summary": "Against measurements on chalcogenide films and glasses, this method's mean error, and its root-mean-square error in a change, were: density 3% low and 4% (32 cases, and 1 with no value); Young's modulus 14% low and 20% (32 cases); index 7% high and 11% (18 cases); dielectric constant κ 4% high and 24% (8 cases, and 2 with no value); Tauc gap 22% low and 29% (27 cases). Over amorphous materials of all sorts, they were 1% high and 2% for 50 bond lengths, and 1% high and 13% for 53 coordination numbers. Between like materials the Tauc gap did no better than predicting no change. There were too few cases to judge dielectric constant κ. No formation energy or thermal conductivity was compared.", "properties": {"density": {"bar": "met", "least_change_taken_as_resolved": "10%"}, "Young's modulus": {"bar": "missed, with an error in a change of 20%, against a bar of 13% and 44% for predicting no change", "least_change_taken_as_resolved": "22%"}, "refractive index": {"bar": "missed, with an error in a change of 11%, against a bar of 3.5% and 22% for predicting no change", "least_change_taken_as_resolved": "13%"}, "mean bond length": {"bar": "missed, with an error in a change of 2.7% among films, against a bar of 2% and 22% for predicting no change", "least_change_taken_as_resolved": "4%"}, "mean coordination number": {"bar": "missed, with an error in a change of 13% (15% among films), against a bar of 10% and 69% for predicting no change", "least_change_taken_as_resolved": "17%"}}, "failed": {"Tauc gap, between like materials": "an error in a change of 29%, against a bar of 9% and 24% for predicting no change"}}, "atoms_in_the_cell": {"As": 20, "Se": 80}, "density_g_per_cm3": 4.266, "youngs_modulus_gpa": 11.327, "mean_coordination": 2.22, "mean_bond_length_angstrom": 2.399, "formation_energy_ev_per_atom": 0.04, "static_dielectric_constant": 10.287, "refractive_index": 2.742, "tauc_gap_ev": 1.526, "bulk_modulus_gpa": 10.015, "shear_modulus_gpa": 4.318, "electronic_dielectric_constant": 7.342, "hse06_gap_between_levels_at_gamma_ev": 1.175, "failures": [], "structure_from_the_learned_potential": {"cubic_cell_side_angstrom": 14.426, "positions_angstrom": {"As": [[12.219, 0.061, 0.009], [12.264, 5.821, 0.118], [3.925, 0.634, 10.906], [1.756, 12.841, 2.789], [11.59, 6.916, 3.352], [10.391, 10.979, 7.107], [8.879, 8.438, 9.407], [11.217, 3.461, 9.383], [3.425, 3.747, 3.634], [9.685, 11.856, 10.926], [6.778, 2.295, 11.906], [7.679, 4.824, 4.593], [4.392, 6.214, 14.266], [2.194, 12.018, 10.184], [12.55, 0.352, 11.304], [9.979, 10.424, 14.326], [11.229, 6.519, 7.303], [0.724, 9.41, 6.306], [6.191, 3.588, 1.08], [8.537, 11.945, 2.56]], "Se": [[7.743, 3.112, 2.898], [11.066, 4.665, 5.687], [10.841, 1.172, 12.747], [14.045, 12.355, 1.592], [2.769, 0.903, 5.951], [0.666, 6.173, 11.237], [4.91, 4.97, 9.157], [4.461, 11.846, 11.089], [5.771, 7.842, 11.244], [2.048, 3.805, 1.657], [13.901, 8.731, 13.418], [8.751, 0.541, 8.819], [4.942, 11.501, 3.571], [11.521, 11.753, 12.331], [9.527, 7.885, 11.715], [3.246, 10.974, 2.033], [14.187, 0.616, 13.173], [1.81, 14.415, 10.001], [10.639, 13.632, 9.246], [12.853, 5.164, 2.354], [0.179, 9.21, 2.62], [7.621, 2.156, 14.161], [9.384, 12.684, 0.396], [3.834, 12.161, 7.503], [13.228, 2.407, 10.141], [8.352, 9.759, 12.582], [3.992, 6.948, 9.952], [7.1, 13.596, 9.831], [12.589, 5.391, 8.943], [9.033, 6.313, 8.241], [8.261, 9.758, 1.714], [13.765, 11.332, 8.712], [2.685, 13.632, 13.764], [4.757, 8.381, 13.261], [10.333, 9.332, 5.31], [13.194, 7.539, 11.505], [9.557, 6.73, 1.976], [4.177, 11.869, 13.465], [10.002, 5.042, 0.376], [7.906, 4.214, 10.84], [14.039, 2.42, 6.886], [9.054, 3.57, 6.128], [3.042, 8.686, 6.194], [0.155, 9.091, 8.623], [10.972, 9.523, 8.966], [4.925, 3.855, 12.124], [3.742, 7.312, 1.917], [10.144, 4.224, 11.472], [1.436, 12.224, 4.951], [0.791, 5.086, 13.291], [2.921, 2.66, 11.689], [1.481, 9.75, 12.882], [13.186, 3.884, 13.465], [0.494, 0.298, 6.305], [6.096, 12.493, 6.721], [7.997, 13.365, 11.98], [6.832, 8.946, 6.763], [1.003, 7.287, 3.662], [3.773, 9.91, 8.05], [7.139, 10.929, 8.063], [11.951, 13.913, 4.353], [12.727, 11.568, 6.634], [5.756, 3.888, 5.771], [10.699, 0.956, 3.016], [4.983, 1.4, 8.826], [4.727, 5.821, 3.432], [12.344, 8.736, 1.912], [0.827, 11.921, 12.178], [5.07, 5.829, 6.887], [1.965, 4.731, 5.294], [12.335, 11.931, 3.151], [14.142, 7.327, 5.665], [12.327, 1.892, 1.611], [8.018, 9.418, 4.811], [3.96, 0.699, 0.794], [6.723, 5.778, 0.203], [6.342, 13.036, 2.49], [14.407, 3.543, 4.857], [2.031, 1.425, 1.891], [3.237, 2.451, 7.635]]}}, "structure_relaxed_by_dft": {"cubic_cell_side_angstrom": 14.49, "positions_angstrom": {"As": [[12.394, 0.08, 14.366], [12.312, 5.952, 0.03], [3.924, 0.662, 10.963], [1.842, 13.055, 2.833], [11.869, 6.872, 3.419], [10.188, 10.869, 7.123], [8.831, 8.39, 9.586], [11.166, 3.493, 9.467], [3.673, 3.971, 3.253], [9.445, 11.683, 11.158], [6.854, 2.314, 11.912], [7.785, 5.079, 4.44], [4.565, 6.313, 14.121], [1.903, 12.069, 10.728], [12.815, 0.251, 11.152], [9.997, 10.311, 0.036], [11.253, 6.583, 7.451], [0.629, 9.342, 6.376], [6.35, 3.806, 0.964], [8.372, 11.891, 2.61]], "Se": [[7.898, 3.333, 2.788], [11.198, 4.687, 5.853], [10.944, 0.759, 12.535], [14.272, 12.553, 1.561], [3.328, 0.84, 5.74], [0.656, 6.712, 11.193], [4.973, 5.047, 8.819], [4.277, 11.915, 11.39], [5.54, 7.974, 10.892], [2.174, 4.066, 1.339], [13.909, 8.902, 13.751], [8.781, 0.356, 9.245], [4.895, 11.849, 3.883], [11.33, 11.33, 12.524], [9.571, 7.673, 11.782], [3.135, 11.047, 2.516], [14.344, 0.699, 13.07], [1.783, 14.446, 10.141], [10.499, 13.241, 9.433], [13.168, 5.287, 2.226], [0.262, 9.311, 3.043], [7.697, 2.241, 14.18], [9.392, 12.618, 0.515], [3.892, 12.368, 7.864], [13.241, 2.331, 9.913], [8.318, 9.086, 13.196], [3.771, 6.76, 9.807], [7.033, 13.529, 10.147], [12.545, 5.448, 9.146], [9.011, 6.331, 8.289], [7.915, 9.75, 1.763], [13.688, 11.407, 8.667], [2.859, 13.823, 14.132], [4.663, 8.445, 12.984], [10.047, 9.035, 5.454], [13.237, 7.989, 11.671], [9.806, 6.877, 1.989], [4.21, 11.956, 13.754], [10.15, 5.058, 0.546], [7.987, 4.235, 10.88], [14.296, 1.82, 6.319], [9.073, 3.754, 5.999], [3.071, 9.055, 6.253], [0.06, 9.16, 8.684], [10.859, 9.569, 9.056], [5.039, 3.936, 11.873], [3.648, 7.472, 1.618], [10.195, 4.122, 11.625], [0.977, 12.444, 5.036], [0.8, 5.286, 13.055], [2.974, 2.753, 11.645], [1.456, 9.906, 13.337], [13.248, 4.133, 13.22], [1.296, 14.295, 6.48], [6.138, 12.469, 6.958], [7.906, 13.207, 12.328], [6.562, 8.832, 6.909], [1.129, 7.3, 3.819], [3.578, 10.118, 8.274], [7.044, 10.76, 8.232], [12.159, 14.215, 4.176], [12.534, 11.472, 6.635], [5.808, 4.075, 5.492], [10.856, 1.137, 2.838], [5.087, 1.227, 8.86], [4.73, 6.209, 3.247], [12.514, 8.893, 2.213], [0.775, 12.164, 12.858], [4.781, 5.914, 6.538], [2.069, 4.431, 5.081], [12.481, 12.176, 3.046], [0.016, 7.08, 5.951], [12.395, 2.038, 1.309], [7.755, 9.252, 4.921], [4.272, 1.035, 0.744], [6.889, 6.03, 0.141], [6.251, 13.15, 2.472], [0.274, 2.995, 4.416], [2.238, 1.746, 1.714], [3.53, 2.366, 7.495]]}}, "run_times": ["melt and quench on a learned NEP in LAMMPS, and an anneal on PET-MAD-S 1.6, 6 runs (100 atoms): 1,060 to 1,112 s each on 4 vCPUs (AMD EPYC).", "r²SCAN+rVV10 relaxation in VASP, 6 runs (100 atoms): 702 to 1,807 s each on 16 vCPUs (AMD EPYC).", "r²SCAN response to a field in VASP, 4 runs (100 atoms): 1,516 to 2,771 s each on 16 vCPUs (AMD EPYC).", "r²SCAN+rVV10 force constants in VASP, 4 runs (100 atoms): 641 to 797 s each on 16 vCPUs (AMD EPYC, Intel Xeon).", "r²SCAN+rVV10 elastic constants in VASP, 6 runs (100 atoms): 670 to 1,295 s each on 16 vCPUs (AMD EPYC, Intel Xeon).", "HSE06 levels in VASP, 4 runs (100 atoms): 217 to 262 s each on 16 vCPUs (AMD EPYC).", "r²SCAN optical spectrum in VASP, 4 runs (100 atoms): 428 to 888 s each on 16 vCPUs (AMD EPYC)."]}